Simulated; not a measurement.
{"formula": "La3InCrS7", "space_group": "P1", "property": "lattice thermal conductivity", "of": {"temperature_K": 600}, "method": {"name": "the phonons' Boltzmann equation with three-phonon, four-phonon and isotope scattering but none by spins, and wave-like tunnelling between branches, on forces from r²SCAN", "program": "The DFT code, phono3py 4.13 and FourPhonon 1.3, with our own scripts for the force constants", "known_error": "In our tests near 300 K, some in PBEsol, crystals that were too anharmonic for this method or had imaginary modes came out at 0.3 to 4 times the measured value."}, "notes": ["The crystal is taken as perfectly ordered, and any mixing of its elements on one kind of site, as in a solid solution, would usually lower the conductivity, and greatly if their masses differ widely.", "The forces are those of the ferrimagnetic state that was calculated, at 0 K. Heat that the spins carry is left out, and so is their scattering of phonons. That scattering would lower the lattice's part, above all where the spins are disordered. In our test at 300 K, MnF₂, MnO and MnTe, and NiO and Fe₂O₃ with a U, came out at 0.7 to 1.4 times their measured conductivities, but Cr₂O₃ at 3.4 times.", "An element's sites are numbered in the order in which the structure lists them.", "Wavevectors q are in the reciprocal axes of the conventional cell.", "The remaining notes are on the crystal's structure and ground state.", "r²SCAN can choose the wrong magnetic order, or give one to a crystal that really has none."], "caution": "Some of these results are doubtful; see the notes after them.", "structure": {"cell": {"a": 6.327, "b": 10.187, "c": 10.208, "alpha": 119.58, "beta": 90.19, "gamma": 90.57}, "sites": [["La", "1a", 0, 0, 0], ["La", "1a", 0.0028, 0.0783, 0.4801], ["La", "1a", 0.0058, 0.6021, 0.0857], ["La", "1a", 0.4981, 0.4555, 0.7099], ["La", "1a", 0.5025, 0.8539, 0.6276], ["La", "1a", 0.5109, 0.3742, 0.2306], ["In", "1a", 0.4293, 0.8951, 0.186], ["In", "1a", 0.9302, 0.5648, 0.5232], ["Cr", "1a", 0.3081, 0.2293, 0.8611], ["Cr", "1a", 0.8068, 0.2321, 0.8585], ["S", "1a", 0.0279, 0.3207, 0.0904], ["S", "1a", 0.0678, 0.3574, 0.7673], ["S", "1a", 0.0908, 0.9976, 0.7207], ["S", "1a", 0.2594, 0.7423, 0.9376], ["S", "1a", 0.2633, 0.1437, 0.2819], ["S", "1a", 0.2631, 0.8019, 0.343], ["S", "1a", 0.3097, 0.5581, 0.5191], ["S", "1a", 0.5328, 0.4617, 0.9965], ["S", "1a", 0.5635, 0.0957, 0.945], ["S", "1a", 0.5915, 0.135, 0.6277], ["S", "1a", 0.7618, 0.3159, 0.4335], ["S", "1a", 0.7622, 0.7147, 0.7711], ["S", "1a", 0.7633, 0.6619, 0.3702], ["S", "1a", 0.809, 0.8924, 0.1868]], "relaxed_in": "r²SCAN", "starting_structure": "a guess, made by putting other elements into a known structure and scaling its cell"}, "values": {"conductivity_W_per_m_K": null}, "ground_state": {"method": "r²SCAN", "program": "dft", "energy_above_hull_meV_per_atom": 28, "magnetic_order": "ferrimagnetic"}, "notes_on_the_results": {"notes": ["The conductivity isn't settled, since at 600 K the calculated widths of its phonons are on average 9.5% of their frequencies, and we trust this perturbation theory only up to 8%. The fitted force constants give no imaginary phonon.", "The solution itself came to 0.49 W/(m K), as a mean over directions. That and the figures below may be far off, and count as no values. In our tests, crystals that were too anharmonic mostly came out at 0.4 to 0.9 times their measured conductivities, but CuI at 4 times. The force constants were fitted to the forces in 142 randomly displaced supercells, with Born charges found by perturbation theory with PBEsol+U, on the crystal as relaxed in that, with a U of 2.8 eV on Cr.", "By direction, the solution came to 0.57 W/(m K) along a, 0.46 along b and 0.47 along c, and its principal values are 0.44, 0.47 and 0.57. The lowest lies 18° from the normal to a and c.", "The heat capacity is 1.70 MJ/(m³ K). In displacements as large as classical thermal motion's, the cubic forces are 27% of the harmonic ones. The strongest bonds set that figure, which says little of a loosely held atom. Over all the modes, most of which carry little heat, the phonons' widths are on average 9.5% of their frequencies. Four-phonon collisions make 24% of the scattering of those that carry the heat.", "Half of the heat is carried by phonons below 30 cm⁻¹, and nine tenths below 79, in a spectrum that reaches 366 and whose widest gap runs from 327 to 357. Half is carried by free paths of over 7.5 nm, in modes that hold 0.31% of the heat capacity. Half is carried by phonons that are faster than 2.1 km/s, and half by those that live longer than 3.6 ps. These medians follow whichever modes still carry the heat, so more scattering can raise them.", "By frequency, in steps of 20 cm⁻¹ from zero, the shares of the heat are 28, 43, 12, 7, 2, 2 and 1%, with 4% above 140. By branch, counted from the lowest at each wavevector, the first 6 carry 24, 37, 15, 2, 3 and 2%, and the other 66 together 17%.", "These are the 8 modes with the largest shares of the heat on this mesh of 225 wavevectors, each with its number of equivalent wavevectors, its frequency, speed and lifetime, and their joint share: branch 3 at q = (1/9, 0, 0), ×2, 23 cm⁻¹, 3.9 km/s, 7.3 ps, 5.6%; branch 2 at q = (0, 0, 1/5), ×2, 19 cm⁻¹, 2.4 km/s, 14 ps, 5.2%; branch 2 at q = (0, 1/5, −1/5), ×2, 19 cm⁻¹, 2.4 km/s, 12 ps, 4.4%; branch 2 at q = (1/9, 0, 0), ×2, 14 cm⁻¹, 2.4 km/s, 12 ps, 3.6%; branch 2 at q = (0, 1/5, 0), ×2, 19 cm⁻¹, 2.3 km/s, 9.3 ps, 3.3%; branch 3 at q = (0, 1/5, −1/5), ×2, 33 cm⁻¹, 3.4 km/s, 3.7 ps, 2.7%; branch 1 at q = (0, 1/5, −1/5), ×2, 19 cm⁻¹, 2.4 km/s, 6.6 ps, 2.4%; branch 1 at q = (1/9, 0, 0), ×2, 14 cm⁻¹, 2.4 km/s, 7.3 ps, 2.0%. The modes nearest Γ also stand for the longer waves that the mesh misses, so their shares, and those of the lowest frequencies, depend on the mesh. The four-phonon rates are sampled at random, so the lifetime and share of a mode that is scattered mostly that way can be far off.", "It would be 14% higher without four-phonon scattering, the same with one isotope of each element, and the same by relaxation times, which treat every collision as resisting the flow. Tunnelling between modes gives 60% of it, or 0.30 W/(m K), which is left out of the shares of the heat above. Our own correction for the longest sound waves, which phono3py's mesh samples poorly, gives 8% of the conductivity. In grains of 100 nm, whose walls scatter every phonon, it is 0.47 W/(m K), or 96% as much. That includes 0.30 W/(m K) of tunnelling, which was calculated again with the walls' scattering added to the modes' widths. Of the heat in those grains, tunnelling aside, half is carried below 32 cm⁻¹ and nine tenths below 87, and the lowest three branches carry 73%. With tunnelling, the conductivity within such a grain is 0.54 W/(m K) along a, 0.44 along b and 0.44 along c. Tunnelling isn't calculated again for the mean values without four-phonon scattering and with one isotope of each element, but is held at 0.30 W/(m K).", "By the fitted force constants, the lowest optical mode at Γ is 38 cm⁻¹, with 58% of its kinetic energy on La (27% on La6 and 12% on La3) and 29% on S; and the lowest mode of the waves that double the cell, at q = (0, 1/2, 0), is 29 cm⁻¹, with 61% of its kinetic energy on La (20% on La6 and 17% on La3), 25% on S and 10% on In. Under 40 cm⁻¹ the fit can be off by tens of cm⁻¹, and can hide a weak instability. A mode can be low because its atoms are heavy, so these shares needn't show which atom is held most loosely.", "At 600 K its phonons are strongly damped. Heat then also shifts their frequencies, which is left out, and can change the value by a third or more.", "A separate calculation of its harmonic spectrum, by frozen waves, found no imaginary mode at its own wavevectors.", "The remaining notes are on the crystal's structure and ground state.", "The crystal's relaxation began in space group P6_3 with 24 atoms in the primitive cell, and didn't keep that symmetry.", "Its opposed Cr moments are equal, as in an antiferromagnet, and it counts as ferrimagnetic only because no symmetry relates their sites.", "Against the structure on which the magnetic orders were first compared, the lowest one's relaxation strains the crystal by up to 1.0% and shifts atoms by up to 0.25 Å.", "Without a U, the gap in r²SCAN of a compound with moments on an open d shell can be several times too narrow."]}, "run_times": {"this_property": ["Drawing of randomly displaced supercells: 13 s on 4 vCPUs (AMD EPYC).", "r²SCAN single point, 144 runs (spin-polarised): from 70 s (144 atoms, 2 k-points) to 9.8 min (240 atoms, 4 k-points) on 16 vCPUs (AMD EPYC), summing to 7.3 h.", "r²SCAN single point, 2 runs (240 atoms, 2×2×2 k-mesh, spin-polarised): 8.3 to 16 min each on 32 vCPUs (Intel Xeon).", "PBEsol+U single point, 4 runs (spin-polarised): from 36 s (48 atoms, 12 k-points) to 2.6 min (48 atoms, 48 k-points) on 16 vCPUs (AMD EPYC), summing to 4.8 min.", "PBEsol+U search for the lowest filling of the orbitals (48 atoms, 4 k-points, spin-polarised, light settings): 2.0 min on 16 vCPUs (AMD EPYC).", "PBEsol+U relaxation (48 atoms, 12 k-points, spin-polarised, 7 steps): 1.9 min on 16 vCPUs (AMD EPYC).", "PBEsol+U single point with band energies, 2 runs (24 atoms, 80 k-points, spin-polarised): 73 s (bands at 38 k-points) and 1.7 min (bands at 53 k-points) on 16 vCPUs (AMD EPYC).", "PBEsol+U DFPT permittivity and Born charges with their ground state (24 atoms, 45 k-points, further k-points of its own for the field's response, spin-polarised): 5.7 min on 16 vCPUs (AMD EPYC).", "phono3py and FourPhonon, phonon Boltzmann transport with three-phonon scattering and randomly sampled four-phonon processes, after a fit of force constants to given forces (24 atoms, 225 three-phonon q-points): 87 min on 16 vCPUs (Intel Xeon).", "Together these used 157 vCPU-hours."]}}